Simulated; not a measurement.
{"formula": "Ba4LaIn5", "space_group": "P4/mmm", "property": "magnetic moments under pressure", "method": {"name": "r²SCAN, from cells of slightly less and more volume with the shape and atoms relaxed, at 0 K", "program": "dft", "known_error": "In our tests of r²SCAN on three strongly magnetic metals, the net moment's fall with pressure was within 12% of the measured one in two of them, but three times too small in YFe₂, and in 29 crystals whose d ln m/d ln V was 1 or more, another meta-GGA found no magnetic order in half, and typically differed by a factor of two in the rest."}, "caution": "The crystal's structure or ground state is in some doubt; see the notes after the results.", "values": {"log_moment_slope_with_log_volume": 4.83, "hydrostatic_bulk_modulus_GPa": 27.4}, "structure": {"cell": {"a": 4.201, "c": 21.099}, "sites": [["Ba", "2g", 0, 0, 0.1899], ["Ba", "2g", 0, 0, 0.3975], ["La", "1a", 0, 0, 0], ["In", "1d", 0.5, 0.5, 0.5], ["In", "2h", 0.5, 0.5, 0.0807], ["In", "2h", 0.5, 0.5, 0.296]], "relaxed_in": "r²SCAN", "starting_structure": "a calculated one from the Alexandria database"}, "ground_state": {"method": "r²SCAN", "program": "dft", "energy_above_hull_meV_per_atom": 53, "magnetic_order": "antiferromagnetic"}, "notes_on_the_results": {"notes": ["With 2% less and more volume (steps of 0.02 in ln V), and the shape and atoms relaxed, in the same magnetic order, the pressure changes by +0.57 and −0.53 GPa, which is a bulk modulus of 27.4 GPa. Each 1% of volume changes a by 0.34% and c by 0.32%.", "The integral of the spin density's size, which is 0.19 μB per atom, changes by −9.95% when squeezed and by +9.38% when stretched, so d ln m/d ln V is 4.83.", "The remaining notes are on the crystal's structure and ground state.", "Only some starts reach its moments, and DFT often gives such a metal moments that the real one lacks, so this one's may not be real."]}, "run_times": {"this_property": ["r²SCAN relaxation in a fixed cell, 5 runs (20 atoms, 144 k-points, spin-polarised): from 55 s (2 steps) to 84 s (1 step) on 16 vCPUs (AMD EPYC), summing to 6.1 min."]}}